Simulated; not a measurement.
{"formula": "CuCoF4", "space_group": "Cmmm", "property": "effective masses", "method": {"name": "r²SCAN+U without spin–orbit coupling or phonons, as the bare bands' conductivity masses, averaged over each edge's carriers at 300 K", "program": "The DFT code and BoltzTraP2 26.3.1"}, "notes": ["A carrier's mass is the harmonic mean over directions.", "The distance to the next band is the least at one k-point, among the states within 0.1 eV of the edge.", "A density-of-states mass is that of one band with both spins which would hold as many carriers.", "The moments are held in their order, which a real crystal may have lost at 300 K. Another order, even of nearly the same energy, can halve or double a heavy mass.", "Values are capped at 50 mₑ. A heavier mass is only rough, and the interpolation's noise can make it far too light.", "These masses can depend strongly on the U, and with the same U two codes differed by a quarter in one of our tests. Real carriers in such a crystal may hop as small polarons, which are left out.", "Coordinates of k are in the reciprocal axes of the conventional cell.", "The remaining notes are on the crystal's structure and ground state.", "r²SCAN+U can choose the wrong magnetic order, or give one to a crystal that really has none."], "caution": "Some of these results are doubtful; see the notes after them.", "values": {"electron_mass_mₑ": 2.3, "electron_masses_by_direction_mₑ": {"along b": 1.8, "along c": 2.6, "along a": 3.0}, "electron_density_of_states_mass_mₑ": 1.4, "effective_density_of_conduction_states_at_300_K_per_cm3": 4.3e+19, "conduction_bottom_at": "zone-boundary point k = (1, 0, 0)", "distance_to_the_next_conduction_band_of_its_spin_eV": "over 5", "distance_to_the_conduction_bottom_of_the_other_spin_eV": 2.56, "hole_mass_mₑ": 4.2, "hole_masses_by_direction_mₑ": {"along c": 1.9, "along a": 5.2, "along b": "over 50"}, "hole_density_of_states_mass_mₑ": 6.6, "effective_density_of_valence_states_at_300_K_per_cm3": 4.2e+20, "valence_top_at": "Γ", "distance_to_the_next_valence_band_of_its_spin_eV": 1.07, "distance_to_the_valence_top_of_the_other_spin_eV": 0.36}, "structure": {"cell": {"a": 6.597, "b": 6.375, "c": 3.243}, "sites": [["Cu", "2a", 0, 0, 0], ["Co", "2c", 0.5, 0, 0.5], ["F", "4h", 0.2002, 0, 0.5], ["F", "4i", 0, 0.2969, 0]], "relaxed_in": "r²SCAN+U (U = 2.3 eV on Co)", "starting_structure": "a calculated one from the Open Quantum Materials Database"}, "ground_state": {"method": "r²SCAN+U", "program": "dft", "energy_above_hull_meV_per_atom": 19, "magnetic_order": "ferrimagnetic"}, "notes_on_the_results": {"notes": ["Electrons, whose edge lies at the zone-boundary point k = (1, 0, 0): 1.77 mₑ along b, 2.60 along c and 2.97 along a, with a harmonic mean of 2.33. Their density-of-states mass, that of one band with both spins which would hold as many carriers as all their valleys do, is 1.44 mₑ. At the edge's own wavevector, the next band of its spin lies 6.94 eV higher. Among the states within 0.1 eV of the edge, that vertical distance falls to about 5.60 eV. The other spin's edge lies about 2.56 eV higher.", "The valence band comes within 0.02 eV of its top at the zone-boundary point k = (1, 0, 0) too.", "Holes, whose edge lies at Γ: 1.90 mₑ along c, 5.24 along a and 5000 along b, with a harmonic mean of 4.19. Their band comes within 0.02 eV of that edge at the zone-boundary point k = (1, 0, 0), where the gap counts as direct. Their density-of-states mass, that of one band with both spins which would hold as many carriers as all their valleys do, is 6.59 mₑ. At the edge's own wavevector, the next band of its spin lies 1.28 eV lower. Among the states within 0.1 eV of the edge, that vertical distance falls to about 1.07 eV. The other spin's edge lies about 0.36 eV lower.", "HSE06 puts the valence top at zone-boundary point k = (0, 0, 0.5), so the holes' masses may differ from these.", "The gap of these bands, 0.50 eV, is well under HSE06's, 3.03, but HSE06 can overstate the gaps of such compounds, so either may be the nearer.", "The real crystal may be a metal, without these band edges.", "The remaining notes are on the crystal's structure and ground state.", "The crystal has moments on Cu, which has no U, and in our tests on such compounds the gap in r²SCAN+U was typically a third of HSE06's."], "on_the_method": {"known_error": "We have no test on magnets or on bands as narrow as its holes', whose masses depend strongly on the functional and the U, and whose real carriers often hop as small polarons."}}, "run_times": {"this_property": ["r²SCAN+U single point with band energies, 3 runs (6 atoms, 512 k-points, spin-polarised): from 11 s (bands at 1 k-point) to 18 s (bands at 148 k-points) on 4 vCPUs (AMD EPYC), summing to 47 s.", "r²SCAN+U single point with band energies, 3 runs (6 atoms, 512 k-points, spin-polarised): from 11 s (bands at 320 k-points) to 12 s (bands at 291 k-points) on 16 vCPUs (AMD EPYC), summing to 34 s.", "BoltzTraP2, band interpolation and Boltzmann transport (6 atoms, 3 bands, 545 irreducible k-points): 10 s on 4 vCPUs (AMD EPYC).", "Together these used 13 vCPU-minutes."]}}